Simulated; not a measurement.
{"formula": "Sb3Se4", "space_group": "R-3m", "property": "surface energy and work function", "of": {"face": "(1 0 -1 1)", "termination": "Se, with Sb at 1.07 Å, Se at 2.09 Å and Sb at 3.14 Å beneath it as cut"}, "method": {"name": "r²SCAN+rVV10 on a slab", "program": "dft", "known_error": "In our r²SCAN tests, work functions were 0.2 eV too low on average and up to 0.7 (37 faces of 16 crystals), and five elements' mean surface energies within 21% of measurement; compounds' are untested."}, "notes": ["The surface stress is rough: in our test on one face of a metal, it went from 0.8 to 1.9 N/m with the mesh and the thickness.", "Layers, chains or molecules can stay where the learned potential left them, with forces under the limit, so the outer atoms' moves are unsure.", "The cut isn't flat, but goes round some atoms.", "The cut breaks 11.5 Sb–Se (2.79 to 3.07 Å) bonds per nm², for the two new faces together.", "The slab is bare and stoichiometric. A learned potential (PET-OMat) chose its cut and starting positions, from which r²SCAN+rVV10 relaxed it. A reconstruction may have been missed, and no other thickness was tried.", "The values leave out spin–orbit coupling."], "values": {"surface_energy_J_per_m2": 0.3, "work_function_eV": 4.45, "tensile_surface_stress_averaged_over_directions_N_per_m": 0.7, "outer_atoms_move_out_from_slab_middle_A": {"Se": -0.7}}, "structure": {"cell": {"a": 4.199, "c": 37.201}, "sites": [["Sb", "3a", 0, 0, 0], ["Sb", "6c", 0, 0, 0.4272], ["Se", "6c", 0, 0, 0.1311], ["Se", "6c", 0, 0, 0.2902]], "relaxed_in": "r²SCAN+rVV10", "starting_structure": "a guess, made by putting other elements into another crystal's structure, and relaxing or resizing it with learned potentials", "slab": {"atoms": 28, "thickness_A": 14.5, "surface_cell": {"a": 4.2, "b": 12.63, "gamma": 99.6}}}, "ground_state": {"method": "r²SCAN+rVV10", "program": "dft", "energy_above_hull_meV_per_atom": 103, "magnetic_order": "none"}, "notes_on_the_results": {"notes": ["Another cut of this face gives 0.28 J/m²."]}, "run_times": {"this_property": ["The learned potential PET-OMat, first guess at the structure, which DFT may not use (7 atoms): 10 s on 4 vCPUs (Intel Xeon).", "The learned potential PET-OMat, screening and relaxations of candidate slabs, 3 runs (at most 112 atoms): from 61 s (1 face) to 3.4 min (15 faces) on 16 vCPUs (AMD EPYC), summing to 5.5 min.", "r²SCAN+rVV10 relaxation in a fixed cell, 4 runs (cell with vacuum): from 7 s (7 atoms, 81 k-points, 6 steps) to 1.7 min (28 atoms, 27 k-points, 10 steps) on 16 vCPUs (AMD EPYC), summing to 4.5 min.", "r²SCAN+rVV10 single point (7 atoms, 169 k-points, cell with vacuum): 8 s on 4 vCPUs (AMD EPYC).", "r²SCAN+rVV10 single point, 6 runs: from 16 s (7 atoms, 1,014 k-points) to 52 s (28 atoms, 65 k-points, cell with vacuum) on 16 vCPUs (AMD EPYC), summing to 3.2 min.", "Together these used 3.6 vCPU-hours.", "These runs were for 4 cuts of its faces together."]}}